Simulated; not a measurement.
{"reaction": "TaF5(C2H4) → TaF5 + C2H4", "what": "Loss of C2H4 from (ethylene)pentafluorotantalum as a neutral molecule, in the gas", "ligands": {"C2H4": "ethylene"}, "about": "Each species is calculated as one uncharged molecule in vacuum, in its lowest form found, whatever its form in a real solid, liquid or vapour. Molecules are chosen to fill series, and some have never been made.", "series": ["Loss of L from TaF5L as a neutral molecule, in the gas"], "method": {"program": "The DFT code, in Gaussian basis sets, with all electrons and scalar relativity (X2C).", "structures": "Shapes, conformers and spins were searched with the learned potential OrbMol-v2. The lowest few of each spin were then relaxed in PBE0-D3(BJ), which also gave the harmonic vibrations. That used x2c-TZVPPall on C and H, and the energies' basis on other atoms.", "energies": "Single points on those structures, each with a search for lower electronic states, in x2c-TZVPPall (quadruple zeta from K on) with added diffuse functions, and with no counterpoise correction. Open shells are unrestricted, and so is a singlet where that lowers it. Each species has the spin that is lowest in ωB97M-V, which is the main method. ωB97M(2) is a double hybrid.", "CCSD(T)": "On restricted Hartree–Fock orbitals, in x2c-TZVPPall, plus MP2's change on going to x2c-QZVPPall with added diffuse functions. Hf to Hg instead have cc-pwCVTZ-PP and cc-pwCVQZ-PP, with core potentials. The valence is correlated, with any shells just under it, and the rest is frozen. It isn't extrapolated to a complete basis.", "thermal_terms": "An ideal gas at 1 bar, of rigid rotors with PBE0-D3(BJ)'s unscaled harmonic vibrations. The entropy of modes under about 100 cm⁻¹ is damped by Grimme's formula. Only one conformer counts, so entropies and free energies of floppy molecules are rough. All the methods share these terms, and the spin–orbit shift.", "charges_and_bond_orders": "Intrinsic charges and spin populations come from the DFT code's own form of intrinsic atomic orbitals, and bond orders are Wiberg–Mayer indices in similar orbitals.", "spin_orbit_coupling": "Its shift is that of self-consistent two-component PBE0, in a triple-zeta basis with spin–orbit core potentials on heavy atoms. A light degenerate radical has its first-order lowering instead, and a free F, Cl or Br atom has its hydride's shift plus that lowering (an atom's from the DFT code's built-in PBE atom)."}, "check_against_measurements": "This reaction counts as unchecked, as the check had too few cases like it. On 25 measured binding enthalpies of neutral ligands (mostly CO on transition metals, and amines and ethers on group 13), ωB97M-V is off by a mean of 13 kJ/mol (12%), and misses the marks that were set beforehand.", "check_of_the_search": "Of 139 random reactions that were searched again, with 2.5 times the effort and other random starts, 0 of 263 species and 2 of 32 saddles came out over 4 kJ/mol lower. The largest fall in a barrier was 41 kJ/mol (13%). The reaction enthalpies moved by a mean of 0.1 kJ/mol (0.04%). That leaves out 1 whose repeat hadn't ended.", "products_less_reactants": {"enthalpy_at_298_K_kJ_per_mol": {"ωB97M-V": 41.9, "PBE0-D3(BJ)": 36.2, "r²SCAN-D4": 39.2, "ωB97M(2)": 43.5, "CCSD(T)": 39.7}, "agreement": "The 5 values agree on its sign. They span 7 kJ/mol, or 18% of ωB97M-V's.", "its_parts_kJ_per_mol": {"ωB97M-V electronic energy": 48.5, "spin–orbit shift": -0.2, "PBE0-D3(BJ) zero-point energy": -6.6, "heating to 298 K": 0.3}, "PBE0-D3(BJ)_entropy_at_298_K_J_per_mol_K": 139, "ωB97M-V_Gibbs_energy_at_1_bar_kJ_per_mol": {"298 K": 1, "500 K": -28, "700 K": -55}, "D3(BJ)_dispersion's_part_of_PBE0's_value_kJ_per_mol": 11.3}, "the_broken_bond_in_PBE0-D3(BJ)": {"ligand": "C2H4", "binds": "by 2 of its 2 possible donor atoms", "distances_Å": {"Ta–C": [2.863, 2.863]}, "sum_of_those_bonds'_orders": 0.23, "ligand's_intrinsic_charge_e": 0.11, "ligand's_Bader_charge_e": 0.11, "electronic_energy_to_part_the_unrelaxed_fragments_kJ_per_mol": 69, "their_relaxation_afterwards_kJ_per_mol": {"the rest": -26, "the ligand": 0}}, "ceilings_on_the_rate": {"method": "A rough ceiling, as no path was searched: the equilibrium constant, times the rate at which the two products would rejoin if every collision of hard spheres 5 Å across did so, and at most kT/h. A barrier to rejoining, a change of spin or the need to line up makes the real rate lower, perhaps by powers of ten. It's the forward rate alone, in the high-pressure limit, so a small molecule at a reactor's pressure can be far slower, and a surface far faster. The rates aren't checked against measurements, and an error of 10 kJ/mol changes one 8-fold at 300 °C. The methods share their entropies, whose error can be tenfold too, and isn't in the spread.", "200 °C": {"log10_of_the_rate_per_s": {"ωB97M-V": 12.5, "PBE0-D3(BJ)": 13.0, "r²SCAN-D4": 12.8, "ωB97M(2)": 12.4, "CCSD(T)": 12.8}, "spread_across_methods_in_powers_of_ten": 0.6, "at the cap that kT/h sets": ["PBE0-D3(BJ)"], "in_ωB97M-V": {"set_by": "the products' parting", "ΔH_kJ_per_mol": 39, "log10_of_the_prefactor_of_exp(−ΔH/RT)_per_s": 16.9}}, "300 °C": "In every method it's at the cap that kT/h sets, 10^13.1 per s, so the energies don't limit it.", "400 °C": "In every method it's at the cap that kT/h sets, 10^13.1 per s, so the energies don't limit it."}, "species": [{"species": "TaF5(C2H4)", "name": "(ethylene)pentafluorotantalum", "formula": "C2H4F5Ta", "spin": "singlet", "starts_relaxed": {"by the learned potential": 40, "by DFT, until clearly higher": 1}, "in_PBE0-D3(BJ)": {"bonds_to_the_centre": [{"ligand": "F", "count": 4, "distances_Å": {"Ta–F": 1.878}, "bond_order": 0.78, "relaxed_force_constant_N_per_m": 428, "ligand's_intrinsic_charge_e": -0.48}, {"ligand": "F", "count": 1, "distances_Å": {"Ta–F": 1.834}, "bond_order": 0.91, "relaxed_force_constant_N_per_m": 513, "ligand's_intrinsic_charge_e": -0.41}, {"ligand": "C2H4", "count": 1, "binds": "by 2 of its 2 possible donor atoms", "distances_Å": {"Ta–C": [2.863, 2.863]}, "sum_of_those_bonds'_orders": 0.23, "ligand's_intrinsic_charge_e": 0.11}], "angles_degrees": {"C2H4–Ta–F": [77, 83, 180], "F–Ta–F": [88, 97, 103, 153, 167]}, "centre's_charge_e": {"intrinsic": 2.22, "Bader": 3.23}, "dipole_moment_D": 2.63, "highest_filled_level_eV": -9.54, "orbital_gap_eV": 7.2, "zero_point_energy_kJ_per_mol": 170.3, "entropy_at_298_K_J_per_mol_K": 430, "strongest_harmonic_infrared_bands_[cm⁻¹,km/mol]": [[647, 231], [660, 224], [698, 106], [727, 84], [1050, 117]], "atoms_Å": "Ta 0.000 0.000 0.000; F -0.960 1.570 0.372; F -1.565 -0.973 0.315; F 1.556 0.881 0.548; F 0.020 0.194 -1.823; F 0.956 -1.615 0.054; C 0.312 -0.865 2.711; C -0.373 0.274 2.825; H 1.395 -0.878 2.735; H -0.190 -1.820 2.617; H -1.457 0.285 2.827; H 0.128 1.227 2.946"}}, {"species": "TaF5", "name": "tantalum pentafluoride", "formula": "F5Ta", "spin": "singlet", "starts_relaxed": {"by the learned potential": 16, "by DFT, until clearly higher": 3}, "in_PBE0-D3(BJ)": {"bonds_to_the_centre": [{"ligand": "F", "count": 2, "distances_Å": {"Ta–F": 1.873}, "bond_order": 0.8, "relaxed_force_constant_N_per_m": 454, "ligand's_intrinsic_charge_e": -0.48}, {"ligand": "F", "count": 3, "distances_Å": {"Ta–F": 1.839}, "bond_order": 0.87, "relaxed_force_constant_N_per_m": 495, "ligand's_intrinsic_charge_e": -0.44}], "angles_degrees": {"F–Ta–F": [90, 120, 180]}, "centre's_charge_e": {"intrinsic": 2.27, "Bader": 3.25}, "dipole_moment_D": 0.01, "highest_filled_level_eV": -12.26, "orbital_gap_eV": 9.85, "zero_point_energy_kJ_per_mol": 29.5, "entropy_at_298_K_J_per_mol_K": 350, "strongest_harmonic_infrared_bands_[cm⁻¹,km/mol]": [[105, 9], [208, 47], [241, 27], [664, 292], [715, 344]], "atoms_Å": "Ta 0.000 0.000 0.000; F 1.099 0.159 1.508; F -1.099 -0.156 -1.509; F -0.525 1.751 0.200; F -0.945 -1.343 0.828; F 1.469 -0.407 -1.029"}}, {"species": "C2H4", "name": "ethylene", "formula": "C2H4", "smiles": "C=C", "spin": "singlet"}], "run_times": ["search over shapes, conformers and spins, with the learned potential OrbMol-v2, 3 runs (6 to 12 atoms): 14 to 56 s each on 4 vCPUs (AMD EPYC).", "PBE0-D3(BJ) relaxations and vibrations, in the DFT code (12 atoms): 277 s on 8 vCPUs (AMD EPYC).", "single points in four functionals, with PBE0's charges and bond orders, in the DFT code (12 atoms): 111 s on 8 vCPUs (AMD EPYC).", "PBE0-D3(BJ) relaxations and vibrations, in the DFT code, 2 runs (6 atoms): 10 to 264 s each on 4 vCPUs (AMD EPYC).", "single points in four functionals, with PBE0's charges and bond orders, in the DFT code, 2 runs (6 atoms): 17 to 43 s each on 4 vCPUs (AMD EPYC).", "PBE0 single points without and with spin–orbit coupling, in the DFT code, 3 runs (6 to 12 atoms): 3 to 17 s each on 4 vCPUs (AMD EPYC).", "CCSD(T) in a triple-zeta basis, and MP2 in a quadruple-zeta one, in the DFT code, 2 runs (6 to 12 atoms): 29 to 268 s each on 16 vCPUs (AMD EPYC).", "CCSD(T) in a triple-zeta basis, and MP2 in a quadruple-zeta one, in the DFT code (6 atoms): 5 s on 4 vCPUs (AMD EPYC).", "PBE0-D3(BJ) single points of the two unrelaxed fragments, in the DFT code (6 atoms): 15 s on 4 vCPUs (AMD EPYC)."]}